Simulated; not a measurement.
{"material": "amorphous Y₀.₉La₀.₁O₁.₅ on 4H-SiC", "family": "amorphous insulators on GaN and silicon carbide", "design": {"channel": "4H-SiC", "host": "Y", "guest": "La", "share": 0.1, "nitrogen": 0}, "what": "one periodic stack of amorphous Y₀.₉La₀.₁O₁.₅ and 4H-SiC(0001), with two interfaces", "formula": "La4Y32C120H24O66Si120", "method": "Quenched from the melt with the learned potential PET-MAD, and partly relaxed in r²SCAN with the channel's inner planes held. The barriers use this stack's line-up, HSE06 edges for the channel, and dielectric-dependent PBE0 edges for the vibrating glass. The channel is two mirrored halves, whose backs are capped with hydrogen and face each other across a gap.", "check_against_measurements": {"summary": "Barriers for holes were compared with 18 photoemission values from three groups, mostly of simple oxides on GaN. A change of insulator within one group's values was 0.63 eV off, against 1.03 eV for predicting no change, but among the metal oxides alone it was hardly better than predicting no change. Barriers for electrons failed the same check (1.6 eV off, no better than no change), and oxynitrides, the interface's own dipole and the other properties are unchecked.", "properties": {"barrier for holes": {"bar": "missed, with an error in a change of 0.63 eV, where 0.5 was allowed and predicting no change gives 1.03", "least_change_taken_as_resolved": "0.65 eV"}}, "failed": {"barrier for electrons": "an error in a change of 1.63 eV, against a bar of 0.50 and 1.60 for predicting no change"}}, "known_limit": "Against 12 measured cases on GaN and SiC, ten of this method's conduction edges were within about 0.8 eV, as often high as low. MgO's was about 3 eV too low, and that of an oxide of Al and Ti 1.5 eV too high. So a change in the barrier for electrons between insulators was no better than predicting none.", "caveats": ["By our own rule, a cell is partly crystallised if its cations' strongest Bragg peak is over half a perfect crystal's. Glassy ones have 0.15 to 0.4 of it, and some lie between.", "The hybrid's gaps of these glasses can miss those of real films by about 2 eV either way. Silica's is 9.9 eV against a measured 8.9 (Afanas'ev and Stesmans, 2000), and MgO's barriers on GaN are 2.3 eV for holes and 0.1 for electrons, against a measured 1.2 and 2.8 (Supardan and colleagues, 2019)."], "caution": "Some of these results are doubtful; see the notes after them.", "quench_ps": 13.8, "partly_crystallised": false, "strongest_bragg_peak_of_the_cations": 0.446, "barriers_ev": {"electrons": 0.602, "holes": 1.822}, "r2scan_gap_at_one_k_point_ev": 1.68, "largest_force_left_ev_angstrom": 0.042, "structure_from_learned_potential": {"lattice_angstrom": [[9.228, 5.328, 0.0], [-9.228, 5.328, 0.0], [0.0, 0.0, 45.058]], "sites_fractional": [["Si", 0.9984, 0.4956, 0.6085], ["Si", 0.1692, 0.8351, 0.6085], ["Si", 0.0019, 0.0022, 0.6106], ["Si", 0.1735, 0.3388, 0.6094], ["Si", 0.3306, 0.6692, 0.6087], ["Si", 0.3355, 0.1673, 0.6095], ["Si", 0.5052, 0.5022, 0.6074], ["Si", 0.6634, 0.8311, 0.6082], ["Si", 0.5019, 0.0005, 0.6039], ["Si", 0.6683, 0.3332, 0.6107], ["Si", 0.837, 0.6701, 0.609], ["Si", 0.8351, 0.1634, 0.6086], ["C", 0.1641, 0.6654, 0.5941], ["C", 0.3348, 0.002, 0.5937], ["C", 0.169, 0.1684, 0.5954], ["C", 0.3372, 0.5045, 0.5944], ["C", 0.4984, 0.8324, 0.5934], ["C", 0.5022, 0.3323, 0.5949], ["C", 0.6699, 0.6686, 0.5937], ["C", 0.8336, 0.9974, 0.5947], ["C", 0.6704, 0.1694, 0.5944], ["C", 0.8329, 0.4993, 0.5951], ["C", 0.0029, 0.8369, 0.595], ["C", 0.0023, 0.3313, 0.5946], ["Si", 0.1657, 0.6661, 0.5526], ["Si", 0.3334, 0.0004, 0.552], ["Si", 0.1668, 0.1669, 0.5531], ["Si", 0.3337, 0.5007, 0.5526], ["Si", 0.4995, 0.8328, 0.5518], ["Si", 0.5005, 0.333, 0.5529], ["Si", 0.6675, 0.6672, 0.5523], ["Si", 0.8339, 0.9994, 0.5528], ["Si", 0.6674, 0.1676, 0.5523], ["Si", 0.8328, 0.4997, 0.553], ["Si", 0.0002, 0.8341, 0.553], ["Si", 0.0006, 0.3329, 0.5528], ["C", 0.1667, 0.5, 0.5385], ["C", 0.3333, 0.8333, 0.5385], ["C", 0.1667, 1.0, 0.5385], ["C", 0.3333, 0.3333, 0.5385], ["C", 0.5, 0.6667, 0.5385], ["C", 0.5, 0.1667, 0.5385], ["C", 0.6667, 0.5, 0.5385], ["C", 0.8333, 0.8333, 0.5385], ["C", 0.6667, 1.0, 0.5385], ["C", 0.8333, 0.3333, 0.5385], ["C", 0.0, 0.6667, 0.5385], ["C", 0.0, 0.1667, 0.5385], ["Si", 0.1667, 0.5, 0.4964], ["Si", 0.3333, 0.8333, 0.4964], ["Si", 0.1667, 1.0, 0.4964], ["Si", 0.3333, 0.3333, 0.4964], ["Si", 0.5, 0.6667, 0.4964], ["Si", 0.5, 0.1667, 0.4964], ["Si", 0.6667, 0.5, 0.4964], ["Si", 0.8333, 0.8333, 0.4964], ["Si", 0.6667, 1.0, 0.4964], ["Si", 0.8333, 0.3333, 0.4964], ["Si", 0.0, 0.6667, 0.4964], ["Si", 0.0, 0.1667, 0.4964], ["C", 0.1667, 0.6667, 0.4824], ["C", 0.3333, 0.0, 0.4824], ["C", 0.1667, 0.1667, 0.4824], ["C", 0.3333, 0.5, 0.4824], ["C", 0.5, 0.8333, 0.4824], ["C", 0.5, 0.3333, 0.4824], ["C", 0.6667, 0.6667, 0.4824], ["C", 0.8333, 0.0, 0.4824], ["C", 0.6667, 0.1667, 0.4824], ["C", 0.8333, 0.5, 0.4824], ["C", 0.0, 0.8333, 0.4824], ["C", 0.0, 0.3333, 0.4824], ["Si", 0.1667, 0.6667, 0.4405], ["Si", 0.3333, 0.0, 0.4405], ["Si", 0.1667, 0.1667, 0.4405], ["Si", 0.3333, 0.5, 0.4405], ["Si", 0.5, 0.8333, 0.4405], ["Si", 0.5, 0.3333, 0.4405], ["Si", 0.6667, 0.6667, 0.4405], ["Si", 0.8333, 0.0, 0.4405], ["Si", 0.6667, 0.1667, 0.4405], ["Si", 0.8333, 0.5, 0.4405], ["Si", 0.0, 0.8333, 0.4405], ["Si", 0.0, 0.3333, 0.4405], ["C", 1.0, 0.5, 0.4267], ["C", 0.1667, 0.8333, 0.4267], ["C", 0.0, 0.0, 0.4267], ["C", 0.1667, 0.3333, 0.4267], ["C", 0.3333, 0.6667, 0.4267], ["C", 0.3333, 0.1667, 0.4267], ["C", 0.5, 0.5, 0.4267], ["C", 0.6667, 0.8333, 0.4267], ["C", 0.5, 1.0, 0.4267], ["C", 0.6667, 0.3333, 0.4267], ["C", 0.8333, 0.6667, 0.4267], ["C", 0.8333, 0.1667, 0.4267], ["Si", 1.0, 0.5, 0.3847], ["Si", 0.1667, 0.8333, 0.3847], ["Si", 0.0, 0.0, 0.3847], ["Si", 0.1667, 0.3333, 0.3847], ["Si", 0.3333, 0.6667, 0.3847], ["Si", 0.3333, 0.1667, 0.3847], ["Si", 0.5, 0.5, 0.3847], ["Si", 0.6667, 0.8333, 0.3847], ["Si", 0.5, 1.0, 0.3847], ["Si", 0.6667, 0.3333, 0.3847], ["Si", 0.8333, 0.6667, 0.3847], ["Si", 0.8333, 0.1667, 0.3847], ["C", 0.1667, 0.6667, 0.3707], ["C", 0.3333, 0.0, 0.3707], ["C", 0.1667, 0.1667, 0.3707], ["C", 0.3333, 0.5, 0.3707], ["C", 0.5, 0.8333, 0.3707], ["C", 0.5, 0.3333, 0.3707], ["C", 0.6667, 0.6667, 0.3707], ["C", 0.8333, 0.0, 0.3707], ["C", 0.6667, 0.1667, 0.3707], ["C", 0.8333, 0.5, 0.3707], ["C", 0.0, 0.8333, 0.3707], ["C", 0.0, 0.3333, 0.3707], ["H", 0.1667, 0.6667, 0.3469], ["H", 0.3333, 0.0, 0.3469], ["H", 0.1667, 0.1667, 0.3469], ["H", 0.3333, 0.5, 0.3469], ["H", 0.5, 0.8333, 0.3469], ["H", 0.5, 0.3333, 0.3469], ["H", 0.6667, 0.6667, 0.3469], ["H", 0.8333, 0.0, 0.3469], ["H", 0.6667, 0.1667, 0.3469], ["H", 0.8333, 0.5, 0.3469], ["H", 0.0, 0.8333, 0.3469], ["H", 0.0, 0.3333, 0.3469], ["Si", 0.9984, 0.503, 0.9994], ["Si", 0.1649, 0.8346, 0.0007], ["Si", 0.0007, 0.0006, 0.9981], ["Si", 0.1629, 0.3329, 0.9977], ["Si", 0.3251, 0.6659, 0.9996], ["Si", 0.339, 0.1678, 0.9991], ["Si", 0.5008, 0.5005, 0.9983], ["Si", 0.6607, 0.8292, 0.0], ["Si", 0.4969, 0.9992, 0.0074], ["Si", 0.6686, 0.3412, 0.0008], ["Si", 0.8344, 0.6711, 0.9987], ["Si", 0.8259, 0.1594, 0.9984], ["C", 0.1633, 0.6667, 0.0147], ["C", 0.3323, 0.0011, 0.0152], ["C", 0.1688, 0.168, 0.0122], ["C", 0.3313, 0.5002, 0.0123], ["C", 0.4956, 0.8312, 0.0144], ["C", 0.4999, 0.3354, 0.0141], ["C", 0.665, 0.6662, 0.0137], ["C", 0.8307, 0.9976, 0.013], ["C", 0.6652, 0.1682, 0.0136], ["C", 0.8346, 0.5045, 0.0142], ["C", 0.9993, 0.8361, 0.0139], ["C", 0.9943, 0.3303, 0.0122], ["Si", 0.1655, 0.666, 0.056], ["Si", 0.3326, 0.0003, 0.057], ["Si", 0.1671, 0.1672, 0.0549], ["Si", 0.3327, 0.4994, 0.055], ["Si", 0.499, 0.8321, 0.0567], ["Si", 0.4998, 0.3344, 0.0557], ["Si", 0.6667, 0.6664, 0.0555], ["Si", 0.8337, 0.9996, 0.0553], ["Si", 0.6673, 0.1676, 0.0565], ["Si", 0.834, 0.5016, 0.0558], ["Si", 0.9992, 0.8336, 0.0556], ["Si", 0.9992, 0.3326, 0.055], ["C", 0.1667, 0.5, 0.0697], ["C", 0.3333, 0.8333, 0.0697], ["C", 0.1667, 1.0, 0.0697], ["C", 0.3333, 0.3333, 0.0697], ["C", 0.5, 0.6667, 0.0697], ["C", 0.5, 0.1667, 0.0697], ["C", 0.6667, 0.5, 0.0697], ["C", 0.8333, 0.8333, 0.0697], ["C", 0.6667, 1.0, 0.0697], ["C", 0.8333, 0.3333, 0.0697], ["C", 0.0, 0.6667, 0.0697], ["C", 0.0, 0.1667, 0.0697], ["Si", 0.1667, 0.5, 0.1118], ["Si", 0.3333, 0.8333, 0.1118], ["Si", 0.1667, 1.0, 0.1118], ["Si", 0.3333, 0.3333, 0.1118], ["Si", 0.5, 0.6667, 0.1118], ["Si", 0.5, 0.1667, 0.1118], ["Si", 0.6667, 0.5, 0.1118], ["Si", 0.8333, 0.8333, 0.1118], ["Si", 0.6667, 1.0, 0.1118], ["Si", 0.8333, 0.3333, 0.1118], ["Si", 0.0, 0.6667, 0.1118], ["Si", 0.0, 0.1667, 0.1118], ["C", 0.1667, 0.6667, 0.1258], ["C", 0.3333, 0.0, 0.1258], ["C", 0.1667, 0.1667, 0.1258], ["C", 0.3333, 0.5, 0.1258], ["C", 0.5, 0.8333, 0.1258], ["C", 0.5, 0.3333, 0.1258], ["C", 0.6667, 0.6667, 0.1258], ["C", 0.8333, 0.0, 0.1258], ["C", 0.6667, 0.1667, 0.1258], ["C", 0.8333, 0.5, 0.1258], ["C", 0.0, 0.8333, 0.1258], ["C", 0.0, 0.3333, 0.1258], ["Si", 0.1667, 0.6667, 0.1677], ["Si", 0.3333, 0.0, 0.1677], ["Si", 0.1667, 0.1667, 0.1677], ["Si", 0.3333, 0.5, 0.1677], ["Si", 0.5, 0.8333, 0.1677], ["Si", 0.5, 0.3333, 0.1677], ["Si", 0.6667, 0.6667, 0.1677], ["Si", 0.8333, 0.0, 0.1677], ["Si", 0.6667, 0.1667, 0.1677], ["Si", 0.8333, 0.5, 0.1677], ["Si", 0.0, 0.8333, 0.1677], ["Si", 0.0, 0.3333, 0.1677], ["C", 1.0, 0.5, 0.1815], ["C", 0.1667, 0.8333, 0.1815], ["C", 0.0, 0.0, 0.1815], ["C", 0.1667, 0.3333, 0.1815], ["C", 0.3333, 0.6667, 0.1815], ["C", 0.3333, 0.1667, 0.1815], ["C", 0.5, 0.5, 0.1815], ["C", 0.6667, 0.8333, 0.1815], ["C", 0.5, 1.0, 0.1815], ["C", 0.6667, 0.3333, 0.1815], ["C", 0.8333, 0.6667, 0.1815], ["C", 0.8333, 0.1667, 0.1815], ["Si", 1.0, 0.5, 0.2235], ["Si", 0.1667, 0.8333, 0.2235], ["Si", 0.0, 0.0, 0.2235], ["Si", 0.1667, 0.3333, 0.2235], ["Si", 0.3333, 0.6667, 0.2235], ["Si", 0.3333, 0.1667, 0.2235], ["Si", 0.5, 0.5, 0.2235], ["Si", 0.6667, 0.8333, 0.2235], ["Si", 0.5, 1.0, 0.2235], ["Si", 0.6667, 0.3333, 0.2235], ["Si", 0.8333, 0.6667, 0.2235], ["Si", 0.8333, 0.1667, 0.2235], ["C", 0.1667, 0.6667, 0.2375], ["C", 0.3333, 0.0, 0.2375], ["C", 0.1667, 0.1667, 0.2375], ["C", 0.3333, 0.5, 0.2375], ["C", 0.5, 0.8333, 0.2375], ["C", 0.5, 0.3333, 0.2375], ["C", 0.6667, 0.6667, 0.2375], ["C", 0.8333, 0.0, 0.2375], ["C", 0.6667, 0.1667, 0.2375], ["C", 0.8333, 0.5, 0.2375], ["C", 0.0, 0.8333, 0.2375], ["C", 0.0, 0.3333, 0.2375], ["H", 0.1667, 0.6667, 0.2613], ["H", 0.3333, 0.0, 0.2613], ["H", 0.1667, 0.1667, 0.2613], ["H", 0.3333, 0.5, 0.2613], ["H", 0.5, 0.8333, 0.2613], ["H", 0.5, 0.3333, 0.2613], ["H", 0.6667, 0.6667, 0.2613], ["H", 0.8333, 0.0, 0.2613], ["H", 0.6667, 0.1667, 0.2613], ["H", 0.8333, 0.5, 0.2613], ["H", 0.0, 0.8333, 0.2613], ["H", 0.0, 0.3333, 0.2613], ["O", 0.9929, 0.1894, 0.6971], ["Y", 0.8752, 0.8981, 0.7972], ["Y", 0.9293, 0.3081, 0.8001], ["O", 0.6776, 0.3504, 0.9652], ["O", 0.3918, 0.3045, 0.7963], ["O", 0.6423, 0.8248, 0.6437], ["Y", 0.0168, 0.8386, 0.8689], ["O", 0.4965, 0.8416, 0.7485], ["O", 0.6553, 0.3768, 0.848], ["Y", 0.9993, 0.1624, 0.8564], ["O", 0.9045, 0.5035, 0.8016], ["O", 0.1876, 0.8452, 0.6439], ["O", 0.8389, 0.6733, 0.6449], ["O", 0.516, 0.8884, 0.8458], ["Y", 0.9547, 0.3262, 0.9326], ["O", 0.1514, 0.3291, 0.9613], ["O", 0.198, 0.1561, 0.8609], ["Y", 0.2729, 0.619, 0.7465], ["Y", 0.6411, 0.7374, 0.7471], ["O", 0.8013, 0.6761, 0.7687], ["Y", 0.6901, 0.5217, 0.675], ["O", 0.6572, 0.7548, 0.9056], ["Y", 0.2459, 0.5429, 0.8711], ["O", 0.8347, 0.9603, 0.749], ["O", 0.2665, 0.861, 0.7003], ["O", 0.8567, 0.6415, 0.8897], ["O", 0.3123, 0.9472, 0.7872], ["O", 0.0499, 0.8699, 0.818], ["La", 0.6556, 0.4817, 0.8021], ["Y", 0.2356, 0.94, 0.741], ["O", 0.642, 0.7792, 0.8034], ["O", 0.5619, 0.0568, 0.8952], ["O", 0.0031, 0.0135, 0.6469], ["O", 0.8592, 0.262, 0.8491], ["O", 0.7762, 0.3538, 0.9118], ["O", 0.1778, 0.8481, 0.9657], ["O", 0.4017, 0.0966, 0.8475], ["O", 0.5088, 0.5025, 0.962], ["O", 0.5195, 0.5066, 0.6432], ["O", 0.0653, 0.4939, 0.9], ["Y", 0.497, 0.881, 0.7966], ["Y", 0.8883, 0.4721, 0.8697], ["O", 0.359, 0.16, 0.9635], ["Y", 0.3105, 0.4619, 0.8026], ["O", 0.2239, 0.5575, 0.7009], ["Y", 0.4563, 0.6376, 0.9323], ["Y", 0.1883, 0.1977, 0.6759], ["O", 0.6783, 0.1057, 0.6978], ["O", 0.9987, 0.0058, 0.9618], ["Y", 0.1197, 0.7116, 0.8048], ["Y", 0.6284, 0.1469, 0.8479], ["O", 0.0057, 0.5118, 0.9631], ["Y", 0.1288, 0.6661, 0.6748], ["La", 0.2195, 0.1979, 0.928], ["O", 0.669, 0.3271, 0.6474], ["Y", 0.5612, 0.1756, 0.9326], ["O", 0.4624, 0.5378, 0.8448], ["Y", 0.2548, 0.0873, 0.8148], ["Y", 0.8749, 0.3068, 0.6807], ["O", 0.1848, 0.1216, 0.7363], ["Y", 0.0155, 0.1818, 0.7455], ["Y", 0.4334, 0.3327, 0.8671], ["La", 0.7943, 0.9537, 0.6803], ["O", 0.3248, 0.6775, 0.6447], ["O", 0.3215, 0.4336, 0.9012], ["O", 0.6687, 0.1245, 0.7971], ["O", 0.491, 0.3095, 0.9112], ["O", 0.3184, 0.6737, 0.9637], ["O", 0.8614, 0.9183, 0.8517], ["O", 0.8771, 0.5142, 0.6987], ["Y", 0.4078, 0.5715, 0.6756], ["O", 0.9942, 0.4818, 0.6445], ["O", 0.1264, 0.6995, 0.8545], ["Y", 0.8791, 0.5232, 0.7476], ["O", 0.1328, 0.3929, 0.8351], ["O", 0.8349, 0.6752, 0.9628], ["O", 0.4432, 0.1251, 0.7245], ["O", 0.4385, 0.5336, 0.7575], ["Y", 0.3534, 0.9024, 0.8767], ["Y", 0.1568, 0.7026, 0.9324], ["O", 0.8, 0.1392, 0.9618], ["O", 0.0014, 0.1324, 0.8016], ["O", 0.9696, 0.1439, 0.9071], ["O", 0.3456, 0.7266, 0.9034], ["O", 0.3947, 0.3718, 0.6964], ["O", 0.1094, 0.695, 0.7533], ["O", 0.3356, 0.1569, 0.6457], ["O", 0.2997, 0.667, 0.7988], ["O", 0.8257, 0.1534, 0.6444], ["La", 0.4471, 0.0424, 0.6745], ["O", 0.1952, 0.3545, 0.6454], ["Y", 0.8107, 0.9477, 0.9333], ["Y", 0.7115, 0.5193, 0.9293], ["Y", 0.6268, 0.7704, 0.8561], ["O", 0.137, 0.3985, 0.769], ["O", 0.6378, 0.6851, 0.6993], ["O", 0.6402, 0.367, 0.7561], ["Y", 0.6386, 0.1427, 0.7461], ["Y", 0.415, 0.3154, 0.7417], ["O", 0.869, 0.2999, 0.7477], ["O", 0.637, 0.8212, 0.9643], ["O", 0.1806, 0.9007, 0.9034]]}, "structure_after_r2scan": {"lattice_angstrom": [[9.228, 5.328, 0.0], [-9.228, 5.328, 0.0], [0.0, 0.0, 45.058]], "sites_fractional": [["Si", 0.9984, 0.4952, 0.6089], ["Si", 0.1683, 0.833, 0.6082], ["Si", 0.9998, 0.999, 0.61], ["Si", 0.1724, 0.3382, 0.609], ["Si", 0.3297, 0.6667, 0.6091], ["Si", 0.3371, 0.1677, 0.6088], ["Si", 0.5047, 0.5012, 0.608], ["Si", 0.6652, 0.8324, 0.6083], ["Si", 0.5014, 0.9993, 0.5989], ["Si", 0.6669, 0.3339, 0.6105], ["Si", 0.8376, 0.6696, 0.6088], ["Si", 0.8376, 0.1642, 0.6095], ["C", 0.1644, 0.6643, 0.5944], ["C", 0.3348, 0.001, 0.5935], ["C", 0.1686, 0.1672, 0.5956], ["C", 0.3374, 0.5036, 0.5947], ["C", 0.498, 0.8308, 0.5936], ["C", 0.5021, 0.3328, 0.5946], ["C", 0.6696, 0.6684, 0.5942], ["C", 0.8336, 0.9982, 0.5947], ["C", 0.6702, 0.1681, 0.5954], ["C", 0.833, 0.4986, 0.5952], ["C", 0.0031, 0.8357, 0.5946], ["C", 0.0019, 0.3313, 0.5947], ["Si", 0.1653, 0.6653, 0.5527], ["Si", 0.3327, 0.0001, 0.5513], ["Si", 0.1668, 0.167, 0.5532], ["Si", 0.3336, 0.5005, 0.5528], ["Si", 0.4992, 0.8316, 0.5513], ["Si", 0.5006, 0.3337, 0.5528], ["Si", 0.6678, 0.6671, 0.5526], ["Si", 0.8342, 0.9996, 0.5529], ["Si", 0.6681, 0.168, 0.5519], ["Si", 0.8329, 0.4999, 0.5531], ["Si", 1.0, 0.8334, 0.5528], ["Si", 0.0008, 0.3327, 0.5529], ["C", 0.1667, 0.5, 0.5385], ["C", 0.3333, 0.8333, 0.5385], ["C", 0.1667, 1.0, 0.5385], ["C", 0.3333, 0.3333, 0.5385], ["C", 0.5, 0.6667, 0.5385], ["C", 0.5, 0.1667, 0.5385], ["C", 0.6667, 0.5, 0.5385], ["C", 0.8333, 0.8333, 0.5385], ["C", 0.6667, 1.0, 0.5385], ["C", 0.8333, 0.3333, 0.5385], ["C", 0.0, 0.6667, 0.5385], ["C", 0.0, 0.1667, 0.5385], ["Si", 0.1667, 0.5, 0.4964], ["Si", 0.3333, 0.8333, 0.4964], ["Si", 0.1667, 1.0, 0.4964], ["Si", 0.3333, 0.3333, 0.4964], ["Si", 0.5, 0.6667, 0.4964], ["Si", 0.5, 0.1667, 0.4964], ["Si", 0.6667, 0.5, 0.4964], ["Si", 0.8333, 0.8333, 0.4964], ["Si", 0.6667, 1.0, 0.4964], ["Si", 0.8333, 0.3333, 0.4964], ["Si", 0.0, 0.6667, 0.4964], ["Si", 0.0, 0.1667, 0.4964], ["C", 0.1667, 0.6667, 0.4824], ["C", 0.3333, 0.0, 0.4824], ["C", 0.1667, 0.1667, 0.4824], ["C", 0.3333, 0.5, 0.4824], ["C", 0.5, 0.8333, 0.4824], ["C", 0.5, 0.3333, 0.4824], ["C", 0.6667, 0.6667, 0.4824], ["C", 0.8333, 0.0, 0.4824], ["C", 0.6667, 0.1667, 0.4824], ["C", 0.8333, 0.5, 0.4824], ["C", 0.0, 0.8333, 0.4824], ["C", 0.0, 0.3333, 0.4824], ["Si", 0.1667, 0.6667, 0.4405], ["Si", 0.3333, 0.0, 0.4405], ["Si", 0.1667, 0.1667, 0.4405], ["Si", 0.3333, 0.5, 0.4405], ["Si", 0.5, 0.8333, 0.4405], ["Si", 0.5, 0.3333, 0.4405], ["Si", 0.6667, 0.6667, 0.4405], ["Si", 0.8333, 0.0, 0.4405], ["Si", 0.6667, 0.1667, 0.4405], ["Si", 0.8333, 0.5, 0.4405], ["Si", 0.0, 0.8333, 0.4405], ["Si", 0.0, 0.3333, 0.4405], ["C", 1.0, 0.5, 0.4267], ["C", 0.1667, 0.8333, 0.4267], ["C", 0.0, 0.0, 0.4267], ["C", 0.1667, 0.3333, 0.4267], ["C", 0.3333, 0.6667, 0.4267], ["C", 0.3333, 0.1667, 0.4267], ["C", 0.5, 0.5, 0.4267], ["C", 0.6667, 0.8333, 0.4267], ["C", 0.5, 1.0, 0.4267], ["C", 0.6667, 0.3333, 0.4267], ["C", 0.8333, 0.6667, 0.4267], ["C", 0.8333, 0.1667, 0.4267], ["Si", 1.0, 0.5, 0.3847], ["Si", 0.1667, 0.8333, 0.3847], ["Si", 0.0, 0.0, 0.3847], ["Si", 0.1667, 0.3333, 0.3847], ["Si", 0.3333, 0.6667, 0.3847], ["Si", 0.3333, 0.1667, 0.3847], ["Si", 0.5, 0.5, 0.3847], ["Si", 0.6667, 0.8333, 0.3847], ["Si", 0.5, 1.0, 0.3847], ["Si", 0.6667, 0.3333, 0.3847], ["Si", 0.8333, 0.6667, 0.3847], ["Si", 0.8333, 0.1667, 0.3847], ["C", 0.1667, 0.6667, 0.3707], ["C", 0.3333, 0.0, 0.3707], ["C", 0.1667, 0.1667, 0.3707], ["C", 0.3333, 0.5, 0.3707], ["C", 0.5, 0.8333, 0.3707], ["C", 0.5, 0.3333, 0.3707], ["C", 0.6667, 0.6667, 0.3707], ["C", 0.8333, 0.0, 0.3707], ["C", 0.6667, 0.1667, 0.3707], ["C", 0.8333, 0.5, 0.3707], ["C", 0.0, 0.8333, 0.3707], ["C", 0.0, 0.3333, 0.3707], ["H", 0.1667, 0.6667, 0.3469], ["H", 0.3333, 0.0, 0.3469], ["H", 0.1667, 0.1667, 0.3469], ["H", 0.3333, 0.5, 0.3469], ["H", 0.5, 0.8333, 0.3469], ["H", 0.5, 0.3333, 0.3469], ["H", 0.6667, 0.6667, 0.3469], ["H", 0.8333, 0.0, 0.3469], ["H", 0.6667, 0.1667, 0.3469], ["H", 0.8333, 0.5, 0.3469], ["H", 0.0, 0.8333, 0.3469], ["H", 0.0, 0.3333, 0.3469], ["Si", 0.9984, 0.502, 0.9992], ["Si", 0.1645, 0.8327, 0.0005], ["Si", 0.0017, 0.9997, 0.9985], ["Si", 0.1633, 0.332, 0.9979], ["Si", 0.3252, 0.6651, 0.9996], ["Si", 0.3397, 0.167, 0.9992], ["Si", 0.5007, 0.4993, 0.9986], ["Si", 0.661, 0.829, 0.0001], ["Si", 0.4965, 0.9982, 0.0089], ["Si", 0.6681, 0.3409, 0.0003], ["Si", 0.8338, 0.6706, 0.9988], ["Si", 0.8263, 0.1585, 0.9983], ["C", 0.1633, 0.6656, 0.0146], ["C", 0.3313, 0.9994, 0.0152], ["C", 0.1692, 0.1674, 0.0123], ["C", 0.3314, 0.4996, 0.0123], ["C", 0.4958, 0.8306, 0.0144], ["C", 0.5001, 0.3346, 0.0142], ["C", 0.6648, 0.6659, 0.0138], ["C", 0.8311, 0.9969, 0.013], ["C", 0.6651, 0.1677, 0.0133], ["C", 0.8345, 0.5037, 0.0139], ["C", 0.9995, 0.8349, 0.0139], ["C", 0.9945, 0.3299, 0.0122], ["Si", 0.1652, 0.6656, 0.0558], ["Si", 0.3322, 0.9999, 0.057], ["Si", 0.1674, 0.1672, 0.0548], ["Si", 0.3325, 0.4993, 0.0549], ["Si", 0.4989, 0.8318, 0.0568], ["Si", 0.4998, 0.3344, 0.0556], ["Si", 0.6668, 0.6663, 0.0554], ["Si", 0.8338, 0.9994, 0.0552], ["Si", 0.6672, 0.1676, 0.0565], ["Si", 0.8338, 0.5016, 0.0555], ["Si", 0.9992, 0.8331, 0.0554], ["Si", 0.9991, 0.3324, 0.0548], ["C", 0.1667, 0.5, 0.0697], ["C", 0.3333, 0.8333, 0.0697], ["C", 0.1667, 1.0, 0.0697], ["C", 0.3333, 0.3333, 0.0697], ["C", 0.5, 0.6667, 0.0697], ["C", 0.5, 0.1667, 0.0697], ["C", 0.6667, 0.5, 0.0697], ["C", 0.8333, 0.8333, 0.0697], ["C", 0.6667, 1.0, 0.0697], ["C", 0.8333, 0.3333, 0.0697], ["C", 0.0, 0.6667, 0.0697], ["C", 0.0, 0.1667, 0.0697], ["Si", 0.1667, 0.5, 0.1118], ["Si", 0.3333, 0.8333, 0.1118], ["Si", 0.1667, 1.0, 0.1118], ["Si", 0.3333, 0.3333, 0.1118], ["Si", 0.5, 0.6667, 0.1118], ["Si", 0.5, 0.1667, 0.1118], ["Si", 0.6667, 0.5, 0.1118], ["Si", 0.8333, 0.8333, 0.1118], ["Si", 0.6667, 1.0, 0.1118], ["Si", 0.8333, 0.3333, 0.1118], ["Si", 0.0, 0.6667, 0.1118], ["Si", 0.0, 0.1667, 0.1118], ["C", 0.1667, 0.6667, 0.1258], ["C", 0.3333, 0.0, 0.1258], ["C", 0.1667, 0.1667, 0.1258], ["C", 0.3333, 0.5, 0.1258], ["C", 0.5, 0.8333, 0.1258], ["C", 0.5, 0.3333, 0.1258], ["C", 0.6667, 0.6667, 0.1258], ["C", 0.8333, 0.0, 0.1258], ["C", 0.6667, 0.1667, 0.1258], ["C", 0.8333, 0.5, 0.1258], ["C", 0.0, 0.8333, 0.1258], ["C", 0.0, 0.3333, 0.1258], ["Si", 0.1667, 0.6667, 0.1677], ["Si", 0.3333, 0.0, 0.1677], ["Si", 0.1667, 0.1667, 0.1677], ["Si", 0.3333, 0.5, 0.1677], ["Si", 0.5, 0.8333, 0.1677], ["Si", 0.5, 0.3333, 0.1677], ["Si", 0.6667, 0.6667, 0.1677], ["Si", 0.8333, 0.0, 0.1677], ["Si", 0.6667, 0.1667, 0.1677], ["Si", 0.8333, 0.5, 0.1677], ["Si", 0.0, 0.8333, 0.1677], ["Si", 0.0, 0.3333, 0.1677], ["C", 1.0, 0.5, 0.1815], ["C", 0.1667, 0.8333, 0.1815], ["C", 0.0, 0.0, 0.1815], ["C", 0.1667, 0.3333, 0.1815], ["C", 0.3333, 0.6667, 0.1815], ["C", 0.3333, 0.1667, 0.1815], ["C", 0.5, 0.5, 0.1815], ["C", 0.6667, 0.8333, 0.1815], ["C", 0.5, 1.0, 0.1815], ["C", 0.6667, 0.3333, 0.1815], ["C", 0.8333, 0.6667, 0.1815], ["C", 0.8333, 0.1667, 0.1815], ["Si", 1.0, 0.5, 0.2235], ["Si", 0.1667, 0.8333, 0.2235], ["Si", 0.0, 0.0, 0.2235], ["Si", 0.1667, 0.3333, 0.2235], ["Si", 0.3333, 0.6667, 0.2235], ["Si", 0.3333, 0.1667, 0.2235], ["Si", 0.5, 0.5, 0.2235], ["Si", 0.6667, 0.8333, 0.2235], ["Si", 0.5, 1.0, 0.2235], ["Si", 0.6667, 0.3333, 0.2235], ["Si", 0.8333, 0.6667, 0.2235], ["Si", 0.8333, 0.1667, 0.2235], ["C", 0.1667, 0.6667, 0.2375], ["C", 0.3333, 0.0, 0.2375], ["C", 0.1667, 0.1667, 0.2375], ["C", 0.3333, 0.5, 0.2375], ["C", 0.5, 0.8333, 0.2375], ["C", 0.5, 0.3333, 0.2375], ["C", 0.6667, 0.6667, 0.2375], ["C", 0.8333, 0.0, 0.2375], ["C", 0.6667, 0.1667, 0.2375], ["C", 0.8333, 0.5, 0.2375], ["C", 0.0, 0.8333, 0.2375], ["C", 0.0, 0.3333, 0.2375], ["H", 0.1667, 0.6667, 0.2613], ["H", 0.3333, 0.0, 0.2613], ["H", 0.1667, 0.1667, 0.2613], ["H", 0.3333, 0.5, 0.2613], ["H", 0.5, 0.8333, 0.2613], ["H", 0.5, 0.3333, 0.2613], ["H", 0.6667, 0.6667, 0.2613], ["H", 0.8333, 0.0, 0.2613], ["H", 0.6667, 0.1667, 0.2613], ["H", 0.8333, 0.5, 0.2613], ["H", 0.0, 0.8333, 0.2613], ["H", 0.0, 0.3333, 0.2613], ["O", 0.0028, 0.1736, 0.6992], ["Y", 0.8797, 0.8896, 0.7971], ["Y", 0.9384, 0.3081, 0.8007], ["O", 0.6773, 0.3501, 0.9647], ["O", 0.4115, 0.3119, 0.8003], ["O", 0.6435, 0.8326, 0.6438], ["Y", 0.0323, 0.8437, 0.8685], ["O", 0.4927, 0.8225, 0.7478], ["O", 0.6616, 0.3779, 0.8482], ["Y", 0.9978, 0.1531, 0.8563], ["O", 0.913, 0.5046, 0.801], ["O", 0.1898, 0.8464, 0.6434], ["O", 0.843, 0.6742, 0.6447], ["O", 0.5299, 0.8895, 0.845], ["Y", 0.9585, 0.3223, 0.933], ["O", 0.1522, 0.327, 0.9615], ["O", 0.1949, 0.1437, 0.8591], ["Y", 0.2738, 0.6036, 0.7469], ["Y", 0.644, 0.727, 0.7464], ["O", 0.8105, 0.675, 0.767], ["Y", 0.6986, 0.5218, 0.6742], ["O", 0.6604, 0.7388, 0.9067], ["Y", 0.2482, 0.5345, 0.8721], ["O", 0.835, 0.952, 0.7488], ["O", 0.2738, 0.8675, 0.6996], ["O", 0.8762, 0.6486, 0.8914], ["O", 0.3291, 0.9387, 0.7889], ["O", 0.0575, 0.8656, 0.817], ["La", 0.6673, 0.4878, 0.8028], ["Y", 0.2533, 0.9312, 0.7434], ["O", 0.6452, 0.759, 0.8038], ["O", 0.5696, 0.059, 0.8941], ["O", 0.9966, 0.0053, 0.6464], ["O", 0.864, 0.2618, 0.8491], ["O", 0.7794, 0.3552, 0.912], ["O", 0.1787, 0.8448, 0.9655], ["O", 0.4045, 0.0924, 0.8462], ["O", 0.5087, 0.4996, 0.9623], ["O", 0.5159, 0.5012, 0.644], ["O", 0.0683, 0.4913, 0.9006], ["Y", 0.5083, 0.8737, 0.796], ["Y", 0.8919, 0.4709, 0.8709], ["O", 0.3618, 0.1579, 0.9637], ["Y", 0.3221, 0.4633, 0.8043], ["O", 0.2072, 0.5427, 0.7009], ["Y", 0.4557, 0.6319, 0.933], ["Y", 0.1836, 0.1869, 0.6721], ["O", 0.6912, 0.1127, 0.6982], ["O", 0.0017, 0.0049, 0.9622], ["Y", 0.1305, 0.7085, 0.8056], ["Y", 0.6328, 0.1458, 0.8465], ["O", 0.0061, 0.5097, 0.9629], ["Y", 0.1319, 0.6707, 0.6747], ["La", 0.2226, 0.1959, 0.9284], ["O", 0.6637, 0.3262, 0.647], ["Y", 0.5659, 0.1788, 0.9313], ["O", 0.4605, 0.5347, 0.8473], ["Y", 0.2593, 0.0833, 0.8116], ["Y", 0.9037, 0.3138, 0.6832], ["O", 0.1981, 0.1031, 0.755], ["Y", 0.0251, 0.1693, 0.7483], ["Y", 0.4323, 0.3206, 0.8653], ["La", 0.7914, 0.9523, 0.6811], ["O", 0.3267, 0.6731, 0.6453], ["O", 0.3154, 0.4242, 0.9027], ["O", 0.6781, 0.1211, 0.796], ["O", 0.4918, 0.3069, 0.9098], ["O", 0.3201, 0.6738, 0.9636], ["O", 0.8648, 0.9078, 0.8513], ["O", 0.885, 0.5155, 0.6986], ["Y", 0.3956, 0.5537, 0.6764], ["O", 0.9968, 0.4834, 0.6449], ["O", 0.1357, 0.6998, 0.8546], ["Y", 0.8884, 0.5263, 0.7477], ["O", 0.1374, 0.3859, 0.8352], ["O", 0.8334, 0.678, 0.9629], ["O", 0.4503, 0.1263, 0.7246], ["O", 0.4439, 0.5246, 0.7581], ["Y", 0.363, 0.9, 0.8759], ["Y", 0.1585, 0.7013, 0.9319], ["O", 0.801, 0.1374, 0.9619], ["O", 0.9876, 0.1223, 0.8019], ["O", 0.9699, 0.1359, 0.907], ["O", 0.3518, 0.7233, 0.9027], ["O", 0.3623, 0.3473, 0.6997], ["O", 0.1204, 0.6905, 0.7538], ["O", 0.3411, 0.1557, 0.6449], ["O", 0.3083, 0.6615, 0.7987], ["O", 0.8352, 0.1601, 0.6455], ["La", 0.46, 0.0541, 0.6762], ["O", 0.1916, 0.3526, 0.6453], ["Y", 0.8151, 0.9394, 0.934], ["Y", 0.7143, 0.5239, 0.9291], ["Y", 0.6312, 0.7641, 0.8575], ["O", 0.1459, 0.3875, 0.7702], ["O", 0.6307, 0.6707, 0.6988], ["O", 0.6475, 0.365, 0.7565], ["Y", 0.6541, 0.1541, 0.7469], ["Y", 0.4164, 0.3075, 0.7445], ["O", 0.8836, 0.3041, 0.7468], ["O", 0.6368, 0.8211, 0.9643], ["O", 0.1952, 0.9041, 0.9031]]}, "definitions": "The barrier for holes is the channel's valence edge less the insulator's, and that for electrons is the insulator's conduction edge less the channel's. By our own rule, the glass's valence edge passes over one filled level for every 20 anions, which in oxides usually puts it 0.2 to 0.7 eV under the highest, and with nitrogen can put it further. Its conduction edge passes over up to as many empty levels that are spread over fewer than ten atoms.", "notes_on_the_results": {"caveats": ["Half or more of this design's stacks partly crystallised, so its mean barriers aren't those of a wholly amorphous insulator."]}, "run_times": ["r²SCAN and HSE06 on the channel's crystal (8 atoms): 8 s on 16 vCPUs (Intel Xeon).", "melt, quench and vibrations of the glass with PET-MAD, 6 runs (100 atoms): 885 to 1,551 s each on 4 vCPUs (AMD EPYC, Intel Xeon).", "r²SCAN relaxation of the glass in the DFT code, 6 runs (100 atoms): 104 to 495 s each on 16 vCPUs (AMD EPYC, Intel Xeon).", "levels of the glass in the DFT code, once with HSE06 and twice with dielectric-dependent PBE0, 6 runs (100 atoms): 211 to 516 s each on 16 vCPUs (AMD EPYC, Intel Xeon).", "melt and quench of the insulator on the channel with PET-MAD, 10 runs (270 atoms): 835 to 1,070 s each on 16 vCPUs (AMD EPYC, Intel Xeon).", "r²SCAN relaxation of the stack in the DFT code, 10 runs (366 atoms): 202 to 827 s each on 16 vCPUs (Intel Xeon)."]}